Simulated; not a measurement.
{"title": "Infrared bands before and after a step. H₂O(g) → OH* + H*, at two bonded surface atoms (bare Si and bare Si) on otherwise H-covered Si(110)", "sort": "dissociative adsorption", "process": "epitaxy on Si from the vapour, or its doping, pretreatment or contamination", "equation": "H₂O(g) → OH* + H*", "surface": "H-covered Si(110): unreconstructed. Each dangling bond bears H, except at the reacting site. The site is two bonded surface atoms (Si and Si), which are bare. What it costs to uncover a site isn't counted. In the equation, * marks a group on the surface.", "molecules": ["water"], "series": [{"series": "dissociative adsorption, as the reaction changes (crystal: Si; face: (110); cover of the other sites: H; at two bonded surface atoms (bare Si and bare Si))", "what_changes": "the reaction", "here": "H₂O(g) → OH* + H*"}, {"series": "dissociative adsorption, as the face changes (reaction: H₂O(g) → OH* + H*; crystal: Si; cover of the other sites: H)", "what_changes": "the face", "here": "(110), at two bonded surface atoms (bare Si and bare Si)"}, {"series": "dissociative adsorption, as the crystal changes (reaction: H₂O(g) → OH* + H*; face: (110); cover of the other sites: H; site: two bonded surface atoms)", "what_changes": "the crystal", "here": "Si, at two bonded surface atoms (bare Si and bare Si)"}, {"series": "dissociative adsorption, as the site changes (reaction: H₂O(g) → OH* + H*; crystal: Si; face: (110); cover of the other sites: H)", "what_changes": "the site", "here": "at two bonded surface atoms (bare Si and bare Si)"}], "method": {"structures": "The slab has 5 atomic layers, and was built at the bulk's r²SCAN+rVV10 lattice constants. Its lowest layer is held, as is the underside's ending of H. The top's reconstruction and cover were chosen, and weren't tested against others. A learned potential (or in a few steps a rule) proposed the step's product, and r²SCAN+rVV10 in our DFT code relaxed it and the surface before the step. Lower forms may exist. The periodic cell is 11.53 by 10.87 Å at 90°, with about 10 Å of vacuum along z. For this record each method relaxed all but the 24 held atoms again, in that same cell, by our quasi-Newton optimiser on VASP's forces, to 0.015 eV/Å unless a doubt says otherwise.", "dft": "Plane-wave PAW DFT in VASP 6.6.1, with a cutoff of 520 eV, a 2×2 mesh of k-points shifted from Γ by 0.5 and 0.5 of a step, Gaussian smearing of 0.02 eV, a dipole correction, and no spin unless a note says so. A value is r²SCAN+rVV10's unless it names another method.", "vibrations": "Each method's force constants are from central differences of its forces, at ±0.03 Å, or ±0.015 Å for an H on C, N, O, F or another H. Only the atoms whose positions are listed move: the added and the reacting groups, some other groups whose bond to H the step stretches, shortens or turns, and some of the atoms that hold them. The others are held in place, and atoms that a translation of the slab relates share their constants.", "bands": "A band gathers nearby modes with one assignment, and gives their summed intensity and their mean wavenumber, weighted by the intensities of r²SCAN+rVV10's modes. Another method's modes, and those with every moving H replaced by D, are matched by overlap, and left out where that is poor. Modes under 300 cm⁻¹ aren't given, nor the slab's own, nor most that are dark because like groups move out of phase. A band's coupling is the kinetic energy that the held neighbours would have as free masses, as a share of its own. It's stated from 4%, where the band is less sure, and the band is left out from 8%, or from 30% for a ligand's own motion. Some that are given still lie among the slab's own phonons, and would mix with them.", "assignments": "Our code makes the assignments, by each bond's share of the potential energy and the bends' kinetic energies. Shares are rough for bends, and for bonds in a ring or a bridge, so a name with a share under half is unsure too. “On” lists a group's bonded neighbours, and a dash says nothing of a bond's order. A force constant is the Cartesian one between the bond's two atoms, along the bond, and not a valence one.", "intensities": "An intensity is the usual double-harmonic one, per mole of cells, for only the named directions of the field. The normal one is from the slope of the whole cell's dipole, so it includes the slab's screening, and is that for a field in the vacuum. That slope is found from the forces in fields of ±0.1 V/Å. The in-plane one sums both directions, from PBEsol's Born charges by perturbation theory, with no dipole correction. These are rough on so few k-points, and what their sum misses zero by is taken off the slab's own heavy atoms. ", "anharmonicity": "“With anharmonicity” is an estimate for stretches of H, which takes each bond as a Morse oscillator whose exponent is from DFT's forces at ±0.06 Å, with one exponent for all of a carbon's H. It's rough for hydrogen-bonded groups."}, "known_errors": ["Against 31 measured bands of groups on semiconductors, r²SCAN+rVV10's wavenumbers (with anharmonicity for stretches of H, and otherwise harmonic) are a median 0.6% off, or 12 cm⁻¹, with 12 too high. 30 are within 6%, and the worst is 7% off. Of 23 differences of 20 cm⁻¹ or more between like bands, 23 have the right sign, and their median error is 30%. That passed our marks, which were a median of 2.5%, nine in ten within 6%, four signs in five, and differences to 50%.", "Intensities weren't checked on surfaces. In 21 measured bands of 8 small gases, r²SCAN+rVV10's are a median 18% off, and lie between 0.7 and 1.6 times the measured ones, which are themselves unsure by 10 to 20%.", "On 10 structures, letting one more shell of atoms move moved the bands above 1200 cm⁻¹ by a median of under 0.1% (at most 0.9%), and moved or split the lower ones by a median 0.7% (at most 7.4%). The former's intensities of over 10 km/mol changed by a median of under 1% (at most 87%).", "On 10 structures, a cutoff of 800 eV with finer grids (or on a metal a finer k-mesh and semicore shells) moved the bands above 1200 cm⁻¹ by a median 0.4% (at most 0.9%), and moved or split the lower ones by a median 0.2% (at most 2.1%). The former's intensities of over 10 km/mol changed by a median 3% (at most 25%).", "Wavenumbers are unscaled, and are for this one structure at rest, with its periodic images moving in phase. Overtones, Fermi resonances, line widths, temperature, other conformers and sites, and coupling to groups that are held are all left out."], "before_the_step": {"moving_atoms": "SiH", "modes_given": "3 of 6", "bands": [{"assignment": "Si–H stretch of SiH on three Si", "at": "Si8", "modes": 1, "harmonic_per_cm": {"r²SCAN+rVV10": 2140, "rev-vdW-DF2": 2064, "PBEsol": 2079}, "with_anharmonicity_per_cm": 2059, "harmonic_with_D_per_cm": 1539, "bond_Å": {"r²SCAN+rVV10": 1.496, "rev-vdW-DF2": 1.509, "PBEsol": 1.509}, "force_constant_eV_per_Å2": 15.7}, {"assignment": "bend of SiH on three Si", "at": "Si8", "modes": 2, "harmonic_per_cm": {"r²SCAN+rVV10": 626, "rev-vdW-DF2": 603, "PBEsol": 589}, "range_per_cm": [619, 632], "harmonic_with_D_per_cm": 469, "normal_intensity_km_per_mol": {"r²SCAN+rVV10": 1.2, "rev-vdW-DF2": 1.2, "PBEsol": 0.8}}], "agreement": "rev-vdW-DF2's wavenumbers lie a mean 3.6% below r²SCAN+rVV10's. PBEsol's wavenumbers lie a mean 4.4% below r²SCAN+rVV10's.", "positions_Å": "Si8 3.84 6.81 13.62; H78 3.86 5.91 14.82"}, "after_the_step": {"moving_atoms": "Si₃H₃O", "modes_given": "9 of 21", "bands": [{"assignment": "O–H stretch of OH on Si", "at": "O83", "modes": 1, "harmonic_per_cm": {"r²SCAN+rVV10": 3747, "rev-vdW-DF2": 3608, "PBEsol": 3589}, "with_anharmonicity_per_cm": 3549, "harmonic_with_D_per_cm": 2728, "normal_intensity_km_per_mol": {"r²SCAN+rVV10": 0.5, "rev-vdW-DF2": 0.3, "PBEsol": 0.0}, "in_plane_intensity_km_per_mol": {"PBEsol": 590}, "bond_Å": {"r²SCAN+rVV10": 0.964, "rev-vdW-DF2": 0.975, "PBEsol": 0.978}, "force_constant_eV_per_Å2": 48.3}, {"assignment": "Si–H stretch of SiH on three Si", "at": "Si2", "modes": 1, "harmonic_per_cm": {"r²SCAN+rVV10": 2143, "rev-vdW-DF2": 2069, "PBEsol": 2081}, "with_anharmonicity_per_cm": 2063, "harmonic_with_D_per_cm": 1541, "bond_Å": {"r²SCAN+rVV10": 1.496, "rev-vdW-DF2": 1.508, "PBEsol": 1.509}, "force_constant_eV_per_Å2": 15.8}, {"assignment": "Si–H stretch of SiH on three Si", "at": "Si8", "modes": 1, "harmonic_per_cm": {"r²SCAN+rVV10": 2095, "rev-vdW-DF2": 2016, "PBEsol": 2015}, "with_anharmonicity_per_cm": 2012, "harmonic_with_D_per_cm": 1506, "bond_Å": {"r²SCAN+rVV10": 1.503, "rev-vdW-DF2": 1.516, "PBEsol": 1.52}, "force_constant_eV_per_Å2": 15.0}, {"assignment": "bend of OH on Si", "at": "O83", "share_percent": 48, "mixed_with": "Si–O stretch of OH on Si (32%); motion of the slab's own bonds (19%)", "modes": 1, "harmonic_per_cm": {"r²SCAN+rVV10": 888, "rev-vdW-DF2": 870, "PBEsol": 877}}, {"assignment": "Si–O stretch of OH on Si", "at": "O83", "share_percent": 65, "mixed_with": "bend of OH on Si (19%); motion of the slab's own bonds (15%)", "modes": 1, "harmonic_per_cm": {"r²SCAN+rVV10": 807, "rev-vdW-DF2": 775, "PBEsol": 789}, "bond_Å": {"r²SCAN+rVV10": 1.662, "rev-vdW-DF2": 1.679, "PBEsol": 1.672}, "force_constant_eV_per_Å2": 23.7}, {"assignment": "bend of SiH on three Si", "at": "Si2 Si8", "modes": 4, "harmonic_per_cm": {"r²SCAN+rVV10": 634, "rev-vdW-DF2": 614, "PBEsol": 599}, "range_per_cm": [614, 657], "harmonic_with_D_per_cm": 478}], "agreement": "rev-vdW-DF2's wavenumbers lie a mean 3.3% below r²SCAN+rVV10's, and it agrees on the order of 3 of 3 pairs of bands 20 to 200 cm⁻¹ apart. PBEsol's wavenumbers lie a mean 3.3% below r²SCAN+rVV10's, and it agrees on the order of 3 of 3 pairs of bands 20 to 200 cm⁻¹ apart.", "positions_Å": "Si2 3.85 1.36 13.62; Si5 5.77 2.72 13.65; Si8 3.85 6.81 13.61; H78 3.84 5.94 14.83; O83 5.84 3.66 15.01; H84 3.83 0.49 14.83; H85 5.16 4.33 15.12"}, "difference_spectrum": {"about": "r²SCAN+rVV10's harmonic spectrum of the moving groups alone, after the step less before, for a field along the normal, with Gaussian lines 20 cm⁻¹ wide at half height. These are its largest peaks above 950 cm⁻¹ that come from the bands given, each as the km/mol of one line of the same height. A band that only shifts makes a loss beside a gain, though one of the two can be too low or too weak to be listed. Gases aren't included. Nor are any groups that were held, whose intensities can change by as much or more, as an adsorbate screens or turns them.", "peaks": [{"per_cm": 2150, "mostly": "Si–H stretch of SiH on three Si"}, {"per_cm": 2133, "mostly": "Si–H stretch of SiH on three Si"}, {"per_cm": 2095, "mostly": "Si–H stretch of SiH on three Si"}], "held_groups": "By PBEsol's forces in fields of ±0.1 V/Å, and with each bond as a local mode, the held bonds' stretches' summed normal intensity goes from 65 to 64 km/mol for 9 Si–H."}, "run_times": ["r²SCAN+rVV10 relaxation in VASP, after a rough warm-up in PBEsol, 2 runs (82 to 85 atoms): 321 to 392 s each on 32 vCPUs (AMD EPYC, Intel Xeon).", "r²SCAN+rVV10 force constants and dipole derivatives by finite differences in VASP, after a rough warm-up in PBEsol, 3 runs (82 to 85 atoms): 1,344 to 4,105 s each on 32 vCPUs (AMD EPYC, Intel Xeon).", "r²SCAN+rVV10 forces in two fields along the normal in VASP, after a rough warm-up in PBEsol, 2 runs (82 to 85 atoms): 356 to 469 s each on 32 vCPUs (AMD EPYC, Intel Xeon).", "rev-vdW-DF2 relaxation in VASP, after a rough warm-up in PBEsol, 2 runs (82 to 85 atoms): 530 to 1,021 s each on 16 vCPUs (AMD EPYC, Intel Xeon).", "rev-vdW-DF2 force constants and dipole derivatives by finite differences in VASP, after a rough warm-up in PBEsol, 2 runs (82 to 85 atoms): 1,068 to 4,863 s each on 16 vCPUs (AMD EPYC).", "rev-vdW-DF2 forces in two fields along the normal in VASP, after a rough warm-up in PBEsol, 2 runs (82 to 85 atoms): 441 to 932 s each on 16 vCPUs (AMD EPYC).", "PBEsol relaxation in VASP, after a rough warm-up in PBEsol, 2 runs (82 to 85 atoms): 325 to 451 s each on 16 vCPUs (AMD EPYC).", "PBEsol force constants and dipole derivatives by finite differences in VASP, after a rough warm-up in PBEsol, 2 runs (82 to 85 atoms): 885 to 2,819 s each on 16 vCPUs (AMD EPYC, Intel Xeon).", "PBEsol Born charges by perturbation theory in VASP, after a rough warm-up in PBEsol, 2 runs (82 to 85 atoms): 1,094 to 1,225 s each on 16 vCPUs (AMD EPYC).", "PBEsol forces in two fields along the normal in VASP, after a rough warm-up in PBEsol, 2 runs (82 to 85 atoms): 242 to 257 s each on 16 vCPUs (AMD EPYC)."]}